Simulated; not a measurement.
{"formula": "Sr2MgTeO6", "space_group": "C2/m", "property": "point defect", "of": {"defect": "N on O's site", "site": ["O", "8j", 0.024, 0.2584, 0.2842]}, "method": {"name": "HSE06 supercell at one k-point, with the atoms held where r²SCAN left them after a search in PBEsol, and corrected for its size", "program": "VASP 6.6.1, with our DFT code for the band gap and the permittivities, and pydefect 0.10.1 for the correction", "known_error": "Only two deep acceptors' levels were checked, which were 0.06 and 0.13 eV deeper than measured."}, "notes": ["Charges from +1 to −1 were calculated, in a supercell of 60 atoms whose images lie 9.7 Å apart. There, at one mean-value k-point, away from Γ, VASP relaxed eleven defect structures with PBEsol, and then, with r²SCAN, the best at each charge that the defect held. A relaxation stops, often at its first step in the second functional, once it is predicted to gain under 4 meV more in the first or 8 meV in the second, and that gain is counted. One that runs out of steps may have up to 50 meV left. The size correction (after Kumagai and Oba) uses a static permittivity of 12.9 to 15.8 by axis. Of two sites it is on the one that is lowest at a charge of −1, by 0.02 eV in PBEsol. Its other charges were started only there, and on another site its levels may differ.", "VASP then ran HSE06 on three of the defect's structures and on the perfect cell, with the atoms held. Those are the states that were stable in r²SCAN or might become so, and the hybrid hasn't tested any other charge. The valence-band top is the perfect cell's highest level, moved by r²SCAN's step from its k-point to the true top, and the gap of 4.6 eV is HSE06's by our DFT code. These values leave out spin–orbit coupling, which hardly changes the ground state's gap.", "Each charge's spin was chosen at a k-point that splits degenerate levels, and in PBEsol unless another came close there, so a higher one may be the true one. Only the nearest neighbours are listed, so longer bonds may be left out.", "The remaining notes are on the crystal's structure and ground state.", "The gap in r²SCAN is typically 20 to 30% too narrow, by our tests."], "caution": "Some of these results are doubtful; see the notes after them.", "structure": {"cell": {"a": 9.694, "b": 5.596, "c": 5.63, "beta": 125.43}, "sites": [["Sr", "4i", 0.2499, 0, 0.7481], ["Mg", "2a", 0, 0, 0], ["Te", "2d", 0, 0.5, 0.5], ["O", "4i", 0.2594, 0, 0.2133], ["O", "8j", 0.024, 0.2584, 0.2842]], "relaxed_in": "r²SCAN", "starting_structure": "a calculated one from the Materials Project"}, "values": {"host_band_gap_eV": 4.58, "stable_charges": [1, 0, -1], "transition_levels": [{"charges": "+1/0", "above_valence_band_eV": 1.25, "below_conduction_band_eV": 3.33}, {"charges": "0/-1", "above_valence_band_eV": 2.26, "below_conduction_band_eV": 2.32}]}, "ground_state": {"method": "r²SCAN", "program": "our DFT code", "energy_above_hull_meV_per_atom": 0, "magnetic_order": "none"}, "notes_on_the_results": {"notes": ["As the Fermi level rises through the gap, the defect's charge goes from +1 to 0, then −1. (+1/0) lies 1.25 eV above the valence-band top and 3.33 eV below the conduction-band bottom. (0/−1) lies 2.26 eV above the valence-band top and 2.32 eV below the conduction-band bottom.", "Counting from the valence-band top, the study from r²SCAN's energies, in the same gap, has (+1/0) at 1.38 eV; (0/−1) at 2.37 eV.", "At a charge of −1, it has 1 Te at 1.89 Å, 1 Mg at 2.04 Å and 2 Sr at 2.64 Å, where O had 1 Te at 1.92 Å, 1 Mg at 2.07 Å and 2 Sr at 2.67 Å. At a charge of 0, with one unpaired electron and 77% of the atoms' spin on one N, it has 1 Te at 1.98 Å, 1 Mg at 2.10 Å and 3 Sr at 2.74 to 2.91 Å, where O had 1 Te at 1.92 Å, 1 Mg at 2.07 Å and 3 Sr at 2.66 to 2.93 Å. At a charge of +1, with two unpaired electrons and 76% of the atoms' spin on one N, it has 1 Te at 2.05 Å, 1 Mg at 2.14 Å and 4 Sr at 2.85 to 2.98 Å, where O had 1 Te at 1.92 Å, 1 Mg at 2.07 Å and 4 Sr at 2.66 to 2.95 Å.", "HSE06 often makes so wide a gap too narrow, by a few tenths of an eV or, in the widest, by over 2 eV, so levels may lie further from one edge or both than is given, and one just inside the true gap may be missed."]}, "run_times": {"this_property": ["Our DFT code, r²SCAN single point (10 atoms, 4×4×4 k-mesh): 4 s on 4 vCPUs (Intel Xeon 6975P-C).", "Our DFT code, HSE06 single point with band energies (10 atoms, 48 k-points, bands at 2 k-points): 35 s on 16 vCPUs (AMD EPYC).", "Our DFT code, r²SCAN single point with band energies (10 atoms, 162 k-points, bands at 4 k-points): 7 s on 4 vCPUs (AMD EPYC).", "Our DFT code, r²SCAN DFPT Γ-point phonons, permittivity and Born charges with their ground state (10 atoms, 4×4×4 k-mesh, further k-points of its own for the field's response): 88 s on 4 vCPUs (Intel Xeon Platinum 8488C).", "pydefect, finite-size charge corrections, 13 runs: 2 to 4 s each on 4 vCPUs, summing to 32 s.", "Its runs, timed or not, include those on the perfect crystal, and the semilocal search for the defect's structures."]}}